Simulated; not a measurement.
{"formula": "CeTeS", "space_group": "Pnma", "property": "relaxed structure and formation energy", "method": {"name": "r²SCAN+rVV10", "program": "dft", "known_error": "On compounds with a large volume per atom in our tests, it missed measured formation enthalpies by 0.06 eV per atom and volumes by 1.7% on average. Its competing phases and elements may have used any of our builds. Put on one zero, their energies agreed within 0.13 meV per atom in nine of ten, but about one magnetic run in fifty ended in another state."}, "notes": ["A learned potential took the relaxation's first steps, and DFT finished it. No distortion of lower symmetry was looked for, except any that an order of spins or orbitals brings, so the crystal may be unstable against one.", "The values with spin–orbit coupling rest on a further run, with no atom moved and the spins started along c. All the others leave it out.", "The hull is built from a list of measured and predicted phases of these elements, in the same method. Most of those were relaxed by a learned potential and then loosely by DFT, which in a few left the potential's cell as it was.", "The formation energy is relative to fcc Ce, trigonal Te and orthorhombic S₈.", "Our list of phases has no other structure of this formula, so none was compared.", "r²SCAN leaves the 4f electron of trivalent Ce at the Fermi level, which can make an insulator a metal. A partly filled 4f shell has several states in r²SCAN, and a calculation can end in one that is up to 0.1 eV per atom above the lowest.", "The moment on Ce is the spin alone, without the orbital moment, which opposes the spin and is usually larger."], "caution": "Some of these results are doubtful; see the notes after them.", "structure": {"cell": {"a": 7.765, "b": 4.364, "c": 8.854}, "sites": [["Ce", "4c", 0.2087, 0.25, 0.1222], ["Te", "4c", 0.4758, 0.25, 0.8392], ["S", "4c", 0.3532, 0.25, 0.4307]], "relaxed_in": "r²SCAN+rVV10", "before_relaxation": {"source": "a guess, made by putting other elements into another crystal's structure, and relaxing or resizing it with learned potentials", "space_group": "Pnma", "cell": {"a": 7.763, "b": 4.341, "c": 8.985}, "sites": [["Ce", "4c", 0.209, 0.25, 0.1225], ["Te", "4c", 0.4738, 0.25, 0.8386], ["S", "4c", 0.3532, 0.25, 0.4311]]}}, "values": {"formation_energy_eV_per_atom": -1.779, "energy_above_hull_meV_per_atom": 85, "cohesive_energy_eV_per_atom": 5.09, "band_gap_eV": 0.0, "states_at_fermi_level_per_eV_per_atom": null, "unenhanced_sommerfeld_coefficient_mJ_per_K2_per_mol_of_atoms": null, "density_g_per_cm3": 6.64, "volume_Å3_per_atom": 25.0, "magnetic_order": "antiferromagnetic", "kind_of_order_is_decided_in_this_method": false, "net_moment_μB_per_formula_unit": 0.0, "formation_energy_with_spin_orbit_eV_per_atom": -1.788, "band_gap_with_spin_orbit_eV": 0.0, "states_at_fermi_level_with_spin_orbit_per_eV_per_atom": null, "dimensions_of_bonding": 3, "is_polar": false, "nearest_neighbours_Å": {"Ce–S": 2.8, "Ce–Te": 3.24}, "neighbours": {"Ce": "4 S (3 at 2.80 and 1 at 2.95 Å) and 5 Te (2 at 3.24, 1 at 3.25 and 2 at 3.30 Å)", "Te": "5 Ce (2 at 3.24, 1 at 3.25 and 2 at 3.30 Å)", "S": "4 Ce (3 at 2.80 and 1 at 2.95 Å)"}, "lowest_mixture_of_other_formulas": [{"formula": "Ce2S3", "space_group": "Pnma", "share_of_atoms": 0.556, "formation_energy_eV_per_atom": -2.417, "structure_is_from": "the Materials Project"}, {"formula": "CeTe3", "space_group": "Cmcm", "share_of_atoms": 0.444, "formation_energy_eV_per_atom": -1.173, "structure_is_from": "the Materials Project"}], "energy_above_that_mixture_meV_per_atom": 85}, "notes_on_the_results": {"notes": ["Through its 5 Te and 4 S, Ce shares faces with 4 Ce, edges with 8 Ce, and corners with 4 Ce.", "The relaxed crystal is itself among the listed phases, one built by analogy with a form of UTeS.", "The magnetic order is undecided, since the lowest states are too close to rank with confidence. Only some starts reach its moments, and DFT often gives such a metal moments that the real one lacks, so this one's may not be real.", "No value is given for the states at the Fermi level or the Sommerfeld coefficient, since the states vary too steeply with energy there for an average to describe them."]}, "run_times": {"relaxation_and_ground_state": ["The learned potential PET-MAD, first guess at the structure, which DFT may not use (12 atoms): 14 s on 4 vCPUs (Intel Xeon).", "r²SCAN+rVV10 single point, 2 runs (12 atoms): 18 s (168 k-points, light settings) and 23 s (36 k-points, spin-polarised) on 4 vCPUs (Intel Xeon).", "r²SCAN+rVV10 single point, 17 runs: from 8 s (12 atoms, 192 k-points, spin-polarised, light settings) to 74 s (12 atoms, 320 k-points, spin-polarised) on 16 vCPUs, summing to 9.2 min.", "r²SCAN+rVV10 relaxation, 2 runs (12 atoms, 144 k-points, spin-polarised, 5 steps): 24 to 43 s each on 16 vCPUs (Intel Xeon).", "r²SCAN+rVV10 single point with band energies (12 atoms, 320 k-points, bands at 222 k-points, spin-polarised): 2.0 min on 16 vCPUs (Intel Xeon).", "r²SCAN+rVV10 single point with density of states (12 atoms, 72 k-points, 576-point k-mesh for the density of states, spin-polarised): 1.7 min on 16 vCPUs (Intel Xeon).", "r²SCAN+rVV10+SOC single point with density of states (12 atoms, 72 k-points, 576-point k-mesh for the density of states): 10 min on 16 vCPUs (Intel Xeon).", "Together these used 6.5 vCPU-hours."]}}